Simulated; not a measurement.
{"formula": "Na3Gd(CO3)3", "space_group": "Ama2", "property": "dielectric response", "method": {"name": "r²SCAN finite displacements for the vibrations and the Born charges, by forces and Berry phases, and HSE06 perturbation theory for the electronic permittivity, at 0 K, in its magnetic order", "program": "dft", "known_error": "In our tests of this method on magnetic insulators in which HSE06 gave a value, most of them with a U, the electronic permittivity was typically 5% from the measured one (12 crystals, whose mean errors reached 10%), and the static one typically 7% (15, many measured at room temperature, whose mean errors reached 21%)."}, "notes": ["Perturbation theory here doesn't take r²SCAN with spin, so the electronic permittivity is HSE06's, on the same structure.", "The indices and the reflectance, at normal incidence, hold well below the gap and above the vibrations, and the polarisability is by Clausius and Mossotti's relation. A single permittivity is a mean over directions, and the single index and the reflectance follow from the mean electronic permittivity. The principal indices are listed lowest first, and the birefringence is their spread.", "Tensors have x along a and y in the plane of a and b, and a Born tensor is that of the atom at its site's listed position, with a row for each direction of the field. An element's sites are numbered in the structure's order.", "The listed frequencies are harmonic, at Γ and transverse, with each degenerate set given once. Stability away from Γ wasn't calculated.", "The static permittivity is for a cell that keeps its shape, so it leaves out any part from a piezoelectric strain.", "The remaining notes are on the crystal's structure and ground state.", "The gap in r²SCAN is typically 20 to 30% too narrow, by our tests.", "r²SCAN can choose the wrong magnetic order, or give one to a crystal that really has none."], "caution": "The crystal's structure or ground state is in some doubt; see the notes after the results.", "values": {"static_permittivity": 7.17, "electronic_permittivity": 2.46, "ionic_permittivity": 4.71, "refractive_index": 1.57, "principal_refractive_indices": [1.539, 1.577, 1.584], "birefringence": 0.045, "reflectance_below_the_gap": 0.049, "electronic_polarisability_Å3_per_formula_unit": 15.0, "static_permittivity_tensor": [[8.56, 0, 0], [0, 6.0, 0], [0, 0, 6.93]], "electronic_permittivity_tensor": [[2.51, 0, 0], [0, 2.49, 0], [0, 0, 2.37]], "born_charges_e": [{"site": "Na1", "mean": 1.14, "tensor": [[0.99, 0.04, 0], [0.07, 1.34, 0], [0, 0, 1.09]]}, {"site": "Na2", "mean": 1.12, "tensor": [[1.06, 0, 0], [0, 1.2, -0.02], [0, -0.02, 1.11]]}, {"site": "Na3", "mean": 1.12, "tensor": [[1.18, 0, 0], [0, 1.03, -0.17], [0, -0.09, 1.15]]}, {"site": "Gd", "mean": 3.84, "tensor": [[4.18, 0, 0], [0, 3.51, 0.64], [0, 0.36, 3.82]]}, {"site": "C1", "mean": 2.19, "tensor": [[0.26, 0, 0], [0, 3.58, 0.64], [0, 0.56, 2.73]]}, {"site": "C2", "mean": 2.1, "tensor": [[3.28, -0.19, 0.59], [0.06, 1.93, -0.89], [0.86, -1.18, 1.08]]}, {"site": "O1", "mean": -1.5, "tensor": [[-0.73, 0, 0], [0, -1.65, -0.34], [0, -0.22, -2.12]]}, {"site": "O2", "mean": -1.42, "tensor": [[-0.6, 0, 0], [0, -2.24, 0.17], [0, 0.06, -1.42]]}, {"site": "O3", "mean": -1.7, "tensor": [[-0.64, 0, 0], [0, -2.83, -1.25], [0, -1.15, -1.63]]}, {"site": "O4", "mean": -1.38, "tensor": [[-1.49, 0.14, -0.28], [0.06, -1.55, 0.53], [-0.3, 0.7, -1.09]]}, {"site": "O5", "mean": -1.46, "tensor": [[-2.1, -0.3, -0.19], [-0.38, -1.32, 0.25], [-0.25, 0.35, -0.96]]}, {"site": "O6", "mean": -1.66, "tensor": [[-2.55, 0.37, 0.8], [0.32, -1.04, -0.09], [0.9, -0.22, -1.39]]}], "infrared_active_frequencies_cm-1": [76, 78, 91, 114, 126, 129, 133, 137, 142, 151, 151, 156, 156, 161, 162, 171, 175, 178, 182, 184, 188, 189, 194, 206, 206, 215, 217, 224, 227, 230, 236, 237, 242, 249, 256, 257, 266, 274, 284, 288, 290, 310, 320, 346, 679, 681, 684, 689, 695, 725, 733, 734, 742, 748, 837, 846, 854, 855, 1083, 1083, 1093, 1102, 1102, 1407, 1411, 1431, 1449, 1473, 1479, 1496, 1501, 1509, 1579], "permittivity_that_each_adds": [0.0, 0.0, 0.05, 0.2, 0.25, 0.02, 0.16, 0.01, 0.1, 0.4, 0.05, 0.15, 0.12, 0.11, 0.0, 0.0, 0.06, 0.01, 0.05, 0.51, 0.02, 0.25, 0.01, 0.21, 0.0, 0.14, 0.04, 0.01, 0.01, 0.04, 0.09, 0.0, 0.05, 0.25, 0.18, 0.39, 0.07, 0.21, 0.0, 0.0, 0.07, 0.02, 0.01, 0.0, 0.0, 0.0, 0.0, 0.0, 0.0, 0.01, 0.0, 0.0, 0.0, 0.0, 0.0, 0.01, 0.0, 0.0, 0.0, 0.0, 0.0, 0.0, 0.0, 0.0, 0.04, 0.1, 0.0, 0.11, 0.01, 0.03, 0.03, 0.0, 0.01], "other_optical_frequencies_cm-1": [75, 81, 116, 136, 150, 157, 171, 192, 210, 220, 234, 252, 308, 689, 728, 842, 845, 1095, 1425, 1468], "highest_polar_longitudinal_frequency_cm-1": 1607}, "structure": {"cell": {"a": 9.917, "b": 10.948, "c": 7.088}, "sites": [["Na", "4a", 0, 0, 0], ["Na", "4b", 0.25, 0.0181, 0.3167], ["Na", "4b", 0.25, 0.2955, 0.4301], ["Gd", "4b", 0.25, 0.2279, 0.9291], ["C", "4b", 0.25, 0.0122, 0.702], ["C", "8c", 0.0013, 0.2947, 0.7563], ["O", "4b", 0.25, 0.0097, 0.8864], ["O", "4b", 0.25, 0.1169, 0.6215], ["O", "4b", 0.25, 0.4128, 0.108], ["O", "8c", 0.0119, 0.1935, 0.8447], ["O", "8c", 0.1093, 0.3589, 0.7303], ["O", "8c", 0.1134, 0.1662, 0.1982]], "relaxed_in": "r²SCAN", "starting_structure": "a measured one from the Crystallography Open Database"}, "ground_state": {"method": "r²SCAN", "program": "dft", "energy_above_hull_meV_per_atom": 0, "magnetic_order": "ferromagnetic", "kind_of_order_is_decided_in_this_method": false}, "notes_on_the_results": {"notes": ["Of the 4.71 that the ions add to the mean permittivity, 0.51 comes from the vibration at 184 cm⁻¹ (kinetic energy 40% Na, 39% O and 15% Gd), 0.40 from that at 151 cm⁻¹ (35% O, 30% Na and 29% Gd) and 0.39 from that at 257 cm⁻¹ (59% O and 24% Na). The lowest vibration that adds 0.1 or more is at 114 cm⁻¹ (78% Na and 13% Gd), and adds 0.20. The polar vibrations' mean frequency, weighted by what each adds and taken over inverse squares, is 183 cm⁻¹.", "The lowest optical vibration's kinetic energy is 55% O, 22% Gd, 12% Na and 12% C, and the highest one's 72% C and 28% O.", "For comparison, the crystal was relaxed again and calculated wholly in PBEsol. Its volume there is 0.1% larger. Its gap on the k-mesh is then 3.01 eV. That gives a mean electronic permittivity of 2.70 and a static one of 7.91, with the lowest vibration at 72 cm⁻¹. That relaxation, and any run in PBEsol with phonons or Berry phases, count in this record's times, but not in its values.", "The remaining notes are on the crystal's structure and ground state.", "The magnetic order is undecided, since the lowest states are too close to rank with confidence.", "The gap depends on the order: in r²SCAN and on the same k-points, another state, with opposed spins and no net moment, has a gap that is 0.06 eV wider."]}, "run_times": {"this_property": ["r²SCAN finite-difference Γ-point phonons with their ground state (32 atoms, 32 k-points, spin-polarised): 8.1 min on 16 vCPUs (AMD EPYC).", "r²SCAN single point with Berry-phase polarisation, 56 runs (32 atoms, 48 k-points, spin-polarised): 11 s to 2.0 min each on 16 vCPUs, summing to 32 min.", "HSE06 single point (32 atoms, 8 k-points, spin-polarised): 75 s on 16 vCPUs (Intel Xeon).", "HSE06 DFPT permittivity and Born charges with their ground state (32 atoms, 8 k-points, further k-points of its own for the field's response, spin-polarised): 5.1 min on 32 vCPUs (Intel Xeon).", "PBEsol single point (32 atoms, 32 k-points, spin-polarised): 30 s on 4 vCPUs (AMD EPYC).", "PBEsol single point (32 atoms, 108 k-points, spin-polarised): 26 s on 16 vCPUs (AMD EPYC).", "PBEsol relaxation (32 atoms, 32 k-points, spin-polarised, 5 steps): 18 s on 16 vCPUs (AMD EPYC).", "PBEsol single point with band energies, 2 runs (32 atoms, 108 k-points, spin-polarised): 26 s (bands at 9 k-points) and 37 s (bands at 54 k-points) on 16 vCPUs (AMD EPYC).", "PBEsol DFPT Γ-point phonons, permittivity and Born charges with their ground state (32 atoms, 32 k-points, further k-points of its own for the field's response, spin-polarised): 4.0 min on 16 vCPUs (Intel Xeon).", "Together these used 15 vCPU-hours."]}}